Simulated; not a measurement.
{"formula": "LiCuPuS3", "space_group": "P2_1/m", "property": "band gap", "method": {"name": "HSE06, without phonons or spin–orbit coupling", "program": "dft", "known_error": "We have no test on such magnets, and in our tests on four magnetic dioxides of actinides HSE06 missed the measured gap by 0.3 eV on average."}, "notes": ["The least direct gap is taken within one spin.", "HSE06's band edges were sought on its k-mesh, at points where the ground state's bands lie at or near their edges, and where its own levels pointed to a narrower gap. So a place that symmetry doesn't fix is usually taken from those bands, and is only rough.", "HSE06 with spin–orbit coupling isn't set up here for magnets.", "Spin–orbit coupling, which is left out, splits a partly filled f shell, and may change this gap markedly.", "Coordinates of k are in the reciprocal axes of the conventional cell.", "The remaining notes are on the crystal's structure and ground state.", "A partly filled 5f shell has several states in r²SCAN, and a calculation can end in one that is up to 0.1 eV per atom above the lowest, with another gap and another ranking of the magnetic orders.", "r²SCAN puts the filled 5f levels of plutonium too high and the empty ones too low, which can close a gap, and then makes its magnetic order unreliable.", "r²SCAN can give a metal moments that are too large, or that the real one lacks, and can choose the wrong order."], "caution": "The crystal's structure or ground state is in some doubt; see the notes after the results.", "values": {"band_gap_eV": 0.13, "gap_type": "indirect", "valence_top_at": "zone-boundary point k = (0, 0, 0.5)", "conduction_bottom_at": "near k = (0, 0.33, 0)", "least_direct_gap_eV": 0.35, "least_direct_gap_at": "zone-boundary point k = (0, 0, 0.5)", "band_gap_with_spin_orbit_eV": null}, "structure": {"cell": {"a": 7.668, "b": 3.721, "c": 8.162, "beta": 102.75}, "sites": [["Li", "2e", 0.1533, 0.25, 0.1517], ["Cu", "2e", 0.5965, 0.25, 0.5869], ["Pu", "2e", 0.6923, 0.25, 0.222], ["S", "2e", 0.0783, 0.25, 0.8343], ["S", "2e", 0.2718, 0.25, 0.5005], ["S", "2e", 0.5888, 0.25, 0.8641]], "relaxed_in": "r²SCAN", "starting_structure": "a calculated one from the Alexandria database"}, "ground_state": {"method": "r²SCAN", "program": "dft", "energy_above_hull_meV_per_atom": 28, "band_gap_eV": 0.0, "band_gap_with_spin_orbit_eV": 0.0, "magnetic_order": "ferromagnetic", "kind_of_order_is_decided_in_this_method": false}, "notes_on_the_results": {"notes": ["Both edges belong to the majority spin.", "The remaining notes are on the crystal's structure and ground state.", "The ground state's moments on plutonium are the spins alone, without the orbital moments that spin–orbit coupling brings. The real moments on plutonium, and their order, may be quite different, or they may vanish.", "The magnetic order is undecided, since the states that were compared may fill their orbitals differently.", "Spin–orbit coupling takes the ground state's density of states at the Fermi level from 0.35 to 0.55 per eV per atom. So large a change may come from a sharp peak, and is then unreliable."]}, "run_times": {"this_property": ["HSE06 single point with band energies, 3 runs (12 atoms, 72 k-points, spin-polarised): from 20 min to 69 min (both of those: bands at 9 k-points) on 16 vCPUs (Intel Xeon), summing to 2.0 h.", "PBEsol+U single point, 2 runs (12 atoms, 12 k-points, spin-polarised): 13 to 46 s each on 4 vCPUs (Intel Xeon).", "PBEsol+U search for the lowest filling of the orbitals (12 atoms, 12 k-points, spin-polarised, light settings): 51 s on 4 vCPUs (Intel Xeon).", "Together these used 33 vCPU-hours."]}}